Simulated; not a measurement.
{"formula": "MnFe2Pd9", "space_group": "P4/mmm", "property": "magnetic moments under pressure", "method": {"name": "r²SCAN, from cells of slightly less and more volume with the shape and atoms relaxed, at 0 K", "program": "dft", "known_error": "In our tests of r²SCAN on three strongly magnetic metals, the net moment's fall with pressure was within 12% of the measured one in two of them, but three times too small in YFe₂, and in 29 crystals whose d ln m/d ln V was 1 or more, another meta-GGA found no magnetic order in half, and typically differed by a factor of two in the rest."}, "notes": ["The remaining notes are on the crystal's structure and ground state.", "r²SCAN puts the magnetic metals Cr, Fe and Co too low in energy beside many of their compounds, so one that has been made can seem unstable, most of all where that element is among its competing phases.", "r²SCAN can give a metal moments that are too large, or that the real one lacks, and can choose the wrong order."], "structure": {"cell": {"a": 3.871, "c": 11.627}, "sites": [["Mn", "1a", 0, 0, 0], ["Fe", "2g", 0, 0, 0.3327], ["Pd", "1c", 0.5, 0.5, 0], ["Pd", "2e", 0, 0.5, 0.5], ["Pd", "2h", 0.5, 0.5, 0.3353], ["Pd", "4i", 0, 0.5, 0.1708]], "relaxed_in": "r²SCAN", "starting_structure": "a calculated one from the Alexandria database"}, "values": {"log_moment_slope_with_log_volume": 0.09, "hydrostatic_bulk_modulus_GPa": 179}, "ground_state": {"method": "r²SCAN", "program": "dft", "energy_above_hull_meV_per_atom": 1, "magnetic_order": "ferromagnetic"}, "notes_on_the_results": {"notes": ["With 2% less and more volume (steps of 0.02 in ln V), and the shape and atoms relaxed, in the same magnetic order, the pressure changes by +3.77 and −3.39 GPa, which is a bulk modulus of 179 GPa. Each 1% of volume changes a by 0.34% and c by 0.33%.", "The integral of the spin density's size, which is 1.26 μB per atom, changes by −0.19% when squeezed and by +0.16% when stretched, so d ln m/d ln V is 0.09. The net moment changes by −0.005 and +0.002 μB per formula unit."]}, "run_times": {"this_property": ["r²SCAN relaxation in a fixed cell, 5 runs (12 atoms, 486 k-points, spin-polarised): from 13 s (1 step) to 38 s (4 steps) on 16 vCPUs (AMD EPYC), summing to 2.2 min."]}}